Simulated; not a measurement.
{"formula": "CsCo2As2", "space_group": "I4/mmm", "property": "orbital make-up of the electronic states", "method": {"name": "r²SCAN, with Löwdin's projections of the states", "program": "our DFT code", "known_error": "In our tests on 61 crystals, our DFT code and VASP agreed within 0.05 eV on a centre and 1 point on a share nine times in ten, but another choice of orbitals often changes a share by 10 to 60% of itself, and typically moves a centre by 0.1 eV, or by 0.3 for an early metal's d and 0.7 for a metal's p."}, "notes": ["Our DFT code projects the states on free atoms' orbitals, made orthogonal by Löwdin's method, and our own script averages over energy, so counts and shares are approximate.", "A shell's centre is the mean energy of the middle 80% of its filled states, over all its element's atoms, and its marks are the means around their 10% and 90% points. Its count includes its share of the bonds, so a formally empty shell has one too.", "Energies are from the Fermi level, and states are counted down to −12 eV, or −17 for Cs 5p, As 4s and As 4p. A shell may have gaps between its marks, so its centre is a mean and needn't be a level. Weight in a distant band can pull a mark far out, and the centre too.", "Densities of states are of both spins, and are converged to about 5%, except beside narrow peaks and in dips. Those at the Fermi level are averaged over about 0.1 eV, so beside a steep edge they take in its tail.", "The empty d shell of Cs isn't projected on, though those of Ca, Sr and Ba are. So the other atoms' figures take in part of that weight, and can read up to about a fifth higher than they would beside one of those three.", "The rest of the states lies in shells that aren't named, such as most elements' outer s, or in no orbital, as between the atoms. Most metals' empty p shells aren't projected on, so their neighbours' counts and shares take in part of that weight.", "These states are calculated without spin–orbit coupling, which would split Cs 5p."], "values": {"filled_shells": {"Cs 5p": {"electrons_per_atom": 5.9, "centre_eV": -10.08, "lower_mark_eV": -10.9, "upper_mark_eV": -9.4}, "Co 3d": {"electrons_per_atom": 8.0, "centre_eV": -2.19, "lower_mark_eV": -4.2, "upper_mark_eV": -1.1}, "As 4s": {"electrons_per_atom": 1.7, "centre_eV": -11.78, "lower_mark_eV": -12.8, "upper_mark_eV": -7.4}, "As 4p": {"electrons_per_atom": 3.8, "centre_eV": -3.89, "lower_mark_eV": -5.6, "upper_mark_eV": -1.8}}, "states_at_the_fermi_level_per_eV_per_atom": 0.35, "mean_states_per_eV_per_atom_in_ranges_from_the_fermi_level": {"−1.5 to 0 eV": 0.84, "−0.3 to 0 eV": 0.26, "0 to 0.3 eV": 0.77, "0 to 1.5 eV": 0.74}, "shares_at_the_fermi_level_percent": {"Co 3d": 59, "As 4p": 32, "the rest": 8}, "states_at_the_fermi_level_per_eV_per_atom_of_its_element": {"Co 3d": 0.52, "As 4s": 0.003, "As 4p": 0.29}}, "structure": {"cell": {"a": 3.778, "c": 15.041}, "sites": [["Cs", "2a", 0, 0, 0], ["Co", "4d", 0, 0.5, 0.25], ["As", "4e", 0, 0, 0.336]], "relaxed_in": "r²SCAN", "starting_structure": "a calculated one from the Materials Project"}, "ground_state": {"method": "r²SCAN", "program": "our DFT code", "energy_above_hull_meV_per_atom": 0, "magnetic_order": "none"}, "notes_on_the_results": {"notes": ["Within 1.5 eV of the Fermi level the density of states, per eV and atom and averaged over about 0.1 eV, is highest (2.62) at the lower end of that range. Within 1.5 eV of the Fermi level it is lowest (0.21) at −0.35 eV."]}, "run_times": {"this_property": ["Our DFT code, r²SCAN single point with density of states (5 atoms, 10×10×10 k-mesh, 18×18×18 k-mesh for the density of states): 14 s on 16 vCPUs (Intel Xeon)."]}}